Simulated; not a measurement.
{"formula": "C17H14ClIO2S", "space_group": "P-1", "property": "electric field gradients and quadrupole couplings", "method": {"name": "r²SCAN+rVV10", "program": "dft", "known_error": "In our tests on 74 crystals, 83 quadrupole couplings of various elements lay typically 10% from the measured ones, and within 25% four times in five, though small ones can be far off."}, "notes": ["The gradients are for atoms at rest. Vzz is the tensor's principal value of largest size. A coupling is the size of eQVzz/h, for the isotope's tabulated quadrupole moment Q (Stone, IAEA, INDC(NDS)-0833, 2021). A site's number counts its element's sites in the structure's order.", "Spin–orbit coupling is left out, which can move the gradients at and beside I. In our tests it moved some heavy elements' by next to nothing, and Bi's in Bi₂Se₃ by over half.", "Our tests had no ²H. Where water or a CH₃, NH₃ or NH₄ group turns, a measured coupling is an average, and can be far smaller.", "The remaining notes are on the crystal's structure and ground state.", "In a crystal of molecules, the gap in r²SCAN+rVV10 was typically 35 to 45% narrower than by G₀W₀ in our tests."], "caution": "Some of these results are doubtful; see the notes after them.", "values": {"sites": {"C1": {"Vzz_1e21_V_per_m2": 2.12, "asymmetry": 0.17}, "C2": {"Vzz_1e21_V_per_m2": 0.85, "asymmetry": 0.31}, "C3": {"Vzz_1e21_V_per_m2": 2.42, "asymmetry": 0.25}, "C4": {"Vzz_1e21_V_per_m2": -2.85, "asymmetry": 0.44}, "C5": {"Vzz_1e21_V_per_m2": -3.43, "asymmetry": 0.84}, "C6": {"Vzz_1e21_V_per_m2": 2.02, "asymmetry": 0.38}, "C7": {"Vzz_1e21_V_per_m2": 1.93, "asymmetry": 0.65}, "C8": {"Vzz_1e21_V_per_m2": 1.2, "asymmetry": 0.15}, "C9": {"Vzz_1e21_V_per_m2": -3.36, "asymmetry": 0.57}, "C10": {"Vzz_1e21_V_per_m2": 2.95, "asymmetry": 0.17}, "C11": {"Vzz_1e21_V_per_m2": 1.02, "asymmetry": 0.47}, "C12": {"Vzz_1e21_V_per_m2": 1.95, "asymmetry": 0.81}, "C13": {"Vzz_1e21_V_per_m2": 2.66, "asymmetry": 0.24}, "C14": {"Vzz_1e21_V_per_m2": 2.1, "asymmetry": 0.27}, "C15": {"Vzz_1e21_V_per_m2": 2.67, "asymmetry": 0.24}, "C16": {"Vzz_1e21_V_per_m2": 2.73, "asymmetry": 0.14}, "C17": {"Vzz_1e21_V_per_m2": -3.65, "asymmetry": 0.58}, "H1": {"Vzz_1e21_V_per_m2": 2.85, "asymmetry": 0.09, "isotope": "2H", "quadrupole_coupling_size_MHz": 0.197, "highest_NQR_line_MHz": 0.152}, "H2": {"Vzz_1e21_V_per_m2": 2.79, "asymmetry": 0.04, "isotope": "2H", "quadrupole_coupling_size_MHz": 0.193, "highest_NQR_line_MHz": 0.146}, "H3": {"Vzz_1e21_V_per_m2": 2.76, "asymmetry": 0.03, "isotope": "2H", "quadrupole_coupling_size_MHz": 0.191, "highest_NQR_line_MHz": 0.144}, "H4": {"Vzz_1e21_V_per_m2": 2.83, "asymmetry": 0.04, "isotope": "2H", "quadrupole_coupling_size_MHz": 0.196, "highest_NQR_line_MHz": 0.149}, "H5": {"Vzz_1e21_V_per_m2": 2.74, "asymmetry": 0.02, "isotope": "2H", "quadrupole_coupling_size_MHz": 0.189, "highest_NQR_line_MHz": 0.143}, "H6": {"Vzz_1e21_V_per_m2": 2.85, "asymmetry": 0.06, "isotope": "2H", "quadrupole_coupling_size_MHz": 0.197, "highest_NQR_line_MHz": 0.151}, "H7": {"Vzz_1e21_V_per_m2": 2.88, "asymmetry": 0.08, "isotope": "2H", "quadrupole_coupling_size_MHz": 0.199, "highest_NQR_line_MHz": 0.153}, "H8": {"Vzz_1e21_V_per_m2": 2.73, "asymmetry": 0.03, "isotope": "2H", "quadrupole_coupling_size_MHz": 0.188, "highest_NQR_line_MHz": 0.143}, "H9": {"Vzz_1e21_V_per_m2": 2.76, "asymmetry": 0.02, "isotope": "2H", "quadrupole_coupling_size_MHz": 0.19, "highest_NQR_line_MHz": 0.144}, "H10": {"Vzz_1e21_V_per_m2": 2.85, "asymmetry": 0.07, "isotope": "2H", "quadrupole_coupling_size_MHz": 0.197, "highest_NQR_line_MHz": 0.151}, "H11": {"Vzz_1e21_V_per_m2": 2.82, "asymmetry": 0.07, "isotope": "2H", "quadrupole_coupling_size_MHz": 0.195, "highest_NQR_line_MHz": 0.15}, "H12": {"Vzz_1e21_V_per_m2": 2.73, "asymmetry": 0.03, "isotope": "2H", "quadrupole_coupling_size_MHz": 0.189, "highest_NQR_line_MHz": 0.143}, "H13": {"Vzz_1e21_V_per_m2": 2.74, "asymmetry": 0.03, "isotope": "2H", "quadrupole_coupling_size_MHz": 0.19, "highest_NQR_line_MHz": 0.143}, "H14": {"Vzz_1e21_V_per_m2": 2.88, "asymmetry": 0.08, "isotope": "2H", "quadrupole_coupling_size_MHz": 0.199, "highest_NQR_line_MHz": 0.153}, "O1": {"Vzz_1e21_V_per_m2": 14.3, "asymmetry": 0.31, "isotope": "17O", "quadrupole_coupling_size_MHz": 8.88, "highest_NQR_line_MHz": 2.62}, "O2": {"Vzz_1e21_V_per_m2": 16.4, "asymmetry": 0.26, "isotope": "17O", "quadrupole_coupling_size_MHz": 10.1, "highest_NQR_line_MHz": 3.0}, "S": {"Vzz_1e21_V_per_m2": -19.3, "asymmetry": 0.27, "isotope": "33S", "quadrupole_coupling_size_MHz": 32.4, "highest_NQR_line_MHz": 16.4}, "I": {"Vzz_1e21_V_per_m2": 108, "asymmetry": 0.05, "isotope": "127I", "quadrupole_coupling_size_MHz": 1801, "highest_NQR_line_MHz": 540}, "Cl": {"Vzz_1e21_V_per_m2": 34.7, "asymmetry": 0.11, "Vzz_axis": "towards a neighbouring C", "isotope": "35Cl", "quadrupole_coupling_size_MHz": 68.6, "highest_NQR_line_MHz": 34.4}}}, "structure": {"cell": {"a": 7.254, "b": 10.115, "c": 11.916, "alpha": 69.14, "beta": 88.28, "gamma": 72.34}, "sites": [["C", "2i", 0.0105, 0.2948, 0.1462], ["C", "2i", 0.0193, 0.609, 0.6826], ["C", "2i", 0.0464, 0.2705, 0.2672], ["C", "2i", 0.0741, 0.1784, 0.1026], ["C", "2i", 0.1472, 0.1249, 0.3384], ["C", "2i", 0.1735, 0.0332, 0.1755], ["C", "2i", 0.2086, 0.0063, 0.2978], ["C", "2i", 0.2588, 0.3295, 0.5938], ["C", "2i", 0.2849, 0.9259, 0.4992], ["C", "2i", 0.288, 0.9368, 0.7023], ["C", "2i", 0.2949, 0.8771, 0.4041], ["C", "2i", 0.3516, 0.8566, 0.6259], ["C", "2i", 0.3548, 0.8754, 0.823], ["C", "2i", 0.4305, 0.3144, 0.6723], ["C", "2i", 0.4513, 0.3509, 0.2042], ["C", "2i", 0.4831, 0.7121, 0.6748], ["C", "2i", 0.4846, 0.7318, 0.8688], ["H", "2i", 0.0704, 0.5941, 0.9143], ["H", "2i", 0.0853, 0.6457, 0.598], ["H", "2i", 0.1019, 0.425, 0.3366], ["H", "2i", 0.1237, 0.511, 0.7472], ["H", "2i", 0.1329, 0.3235, 0.6455], ["H", "2i", 0.183, 0.0472, 0.6674], ["H", "2i", 0.2166, 0.9445, 0.1404], ["H", "2i", 0.2172, 0.4359, 0.5179], ["H", "2i", 0.2922, 0.24, 0.5583], ["H", "2i", 0.3046, 0.9376, 0.8816], ["H", "2i", 0.3482, 0.462, 0.1673], ["H", "2i", 0.4099, 0.412, 0.6967], ["H", "2i", 0.4665, 0.215, 0.7545], ["H", "2i", 0.4615, 0.3513, 0.3823], ["O", "2i", 0.1953, 0.0768, 0.4594], ["O", "2i", 0.201, 0.6833, 0.3363], ["S", "2i", 0.3563, 0.691, 0.4121], ["I", "2i", 0.0018, 0.7725, 0.08], ["Cl", "2i", 0.4306, 0.3449, 0.9804]], "relaxed_in": "r²SCAN+rVV10", "starting_structure": "a measured one from the Crystallography Open Database"}, "ground_state": {"method": "r²SCAN+rVV10", "program": "dft", "energy_above_hull_meV_per_atom": 216, "magnetic_order": "none"}, "notes_on_the_results": {"notes": ["By Löwdin's projections, Cl's p orbital along the axis of Vzz holds 1.28 electrons, and the two across it 1.93 each on average. These counts move charge from anions to cations, so they compare only between sites with like neighbours, and to about 0.03 electron. In our tests such counts followed large changes of a gradient, but not always those of about 10%.", "Where the asymmetry is near 1, Vzz's sign and axis say little."]}, "run_times": {"this_property": ["r²SCAN+rVV10 single point with electric field gradients (72 atoms, 60 k-points): 52 s on 16 vCPUs (Intel Xeon).", "r²SCAN+rVV10 single point (72 atoms, 60 k-points): 93 s on 16 vCPUs (Intel Xeon).", "Together these used 39 vCPU-minutes."]}}